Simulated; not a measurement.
{"title": "Diffusion of Ir through CoSi₂, by Si vacancies", "series": ["Guests in CoSi₂, on the Si site", "Ir in silicides, on a non-metal's site"], "method": "Plane-wave PAW DFT in our DFT code, in a neutral periodic cell of the ideal crystal, of fixed size, at 0 K, with no zero-point energy or spin–orbit coupling. The learned potential PET-OMat-S 1.0 proposed starting structures, and gives none of the values. r²SCAN relaxed them with quicker settings: a 2×2×2 k-mesh, a smearing of 0.2 eV, coarser grids, larger cores for a host's late metals, and plane waves that fade out around 390 eV. r²SCAN's energies are single points at those structures, on a 5×5×5 mesh (interpolated from a coarser one) with that cutoff at 570 eV and a search for lower electronic and magnetic states, and are extrapolated from a smearing of 0.1 eV to none. PBEsol, RPBE and optB86b-vdW gave single points on the coarse mesh, with spin only where r²SCAN has moments and with those structures stretched to each one's own lattice, and take r²SCAN's correction for the mesh.", "search": "The potential found 30 forms and tried 121 paths between them. r²SCAN then made 24 relaxations, screened the saddles that could matter by single points, and made 20 climbing-image elastic bands, from bent starts. No saddle's vibrations were calculated. The search allows one vacancy, within 4.8 Å of the guest, and at most one host atom on a wrong site, so it leaves out clusters of vacancies. This is diffusion through the perfect lattice, while in a real film grain boundaries are often much faster.", "definitions": "The migration barrier is the highest saddle of the lowest path found on which the guest can travel without end, over the defect's lowest form. The pair has to travel as a whole, so the vacancy must also get round the guest, or leave it and come back. A binding energy is positive where the two attract. The activation energies are the highest saddle over the lone guest on its site, with and without the cost of making the vacancy, and hold at low temperature while few guests are paired. But where a vacancy costs less than the binding energy, most guests on these sites are paired in equilibrium, so the one with equilibrium vacancies counts from the pair, and equals the migration barrier. Clusters aren't allowed for. A guest that prefers another sort of site has to pay that difference too. A removed host atom goes to a reservoir at either of two limits. Each is where the host meets that pure element (hexagonal close-packed Co; diamond-cubic Si) or, if that comes first, where the other element's vacancies cost nothing. Each method has its own limits, which are named as in r²SCAN. These are outer bounds, which ignore antisites, the host's other compounds and any that the guest would form. A relaxation volume is by how much the defect would swell a free crystal, and directions are on the conventional cell's three axes.", "known_errors": "Against measurements, the main method's activation energies with equilibrium vacancies, taken at a pure element's chemical potential or midway between the two and not at these records' narrower limits, were 51% off on average (2.25 eV, and at worst 101% too high, for Mo in MoSi₂) for 10 cases in TiC, ZrC, NbC, NiAl, MoSi₂, TiSi₂, CoSi₂ and TiN, and 9 were too high. That misses our mark for the values. The other functionals erred alike. The cell's size and the search's limits explain a part. The rest, which wasn't tested, is probably that real samples are off stoichiometry, and diffuse by clusters of defects or along boundaries. So diffusion in a real film may be many decades faster. The barrier wasn't checked apart from the other terms. In tests, a final mesh 1.6 times as dense moved 9 barriers by 0.01 eV on average (0.4% of their size, and 0.03 eV at most), and 21 vacancies' formation energies by 0.03 eV on average (1.4% of their size, and 0.13 eV at most). Cells of twice the size moved 14 barriers by 0.09 eV on average (3.0% of their size, and 0.39 eV at most), and 12 vacancies' formation energies by 0.07 eV on average (2.3% of their size, and 0.29 eV at most). VASP in our DFT code's place moved 7 barriers by 0.01 eV on average (0.3% of their size, and 0.02 eV at most), and 4 vacancies' formation energies by 0.01 eV on average (0.3% of their size, and 0.02 eV at most). The search can miss a lower path or form. Of 53 routes that a test searched again, twice as hard and with other potentials, 4 ended with a saddle or a resting form over 0.1 eV lower, and 2 with one that much higher, by up to 23% of the barrier. Binding energies are less sure in proportion. The denser mesh moved 7 of them by 0.03 eV on average (9% of their size, and 0.06 eV at most), and the larger cells moved 10 by 0.04 eV (10%, and 0.14 eV at most).", "doubts": ["Some of these results are doubtful; see the notes after them."], "host": {"name": "CoSi₂", "structure": "fluorite", "space_group": "Fm-3m (225)", "r²SCAN lattice constants, Å": [5.316, 5.316, 5.316], "r²SCAN bulk modulus, GPa": 197, "supercell": "192 sites, at least 15.04 Å from their images", "formation energy, eV per atom": {"r²SCAN": -0.41, "PBEsol": -0.58, "RPBE": -0.41, "optB86b-vdW": -0.45}, "r²SCAN mean Bader charges, e": {"Co": -1.16, "Si": 0.58}, "r²SCAN chemical potentials, in eV from the pure elements'": {"Co-rich": {"Co": 0.0, "Si": -0.62}, "Si-rich": {"Co": -1.23, "Si": 0.0}}}, "values": {"migration barrier, eV": {"r²SCAN": 2.38, "PBEsol": 2.09, "RPBE": 2.11, "optB86b-vdW": 1.95}, "vacancy's formation energy, eV": {"against pure Si": {"r²SCAN": 2.34, "PBEsol": 2.58, "RPBE": 2.0, "optB86b-vdW": 2.21}, "Co-rich": {"r²SCAN": 1.73, "PBEsol": 1.71, "RPBE": 1.38, "optB86b-vdW": 1.54}, "Si-rich": {"r²SCAN": 2.34, "PBEsol": 2.58, "RPBE": 2.0, "optB86b-vdW": 2.21}}, "activation energy with equilibrium vacancies, eV": {"Co-rich": {"r²SCAN": 3.59, "PBEsol": 3.37, "RPBE": 2.96, "optB86b-vdW": 3.11}, "Si-rich": {"r²SCAN": 4.21, "PBEsol": 4.24, "RPBE": 3.58, "optB86b-vdW": 3.78}}, "binding energy of the lowest pair, eV": {"r²SCAN": 0.52, "PBEsol": 0.43, "RPBE": 0.53, "optB86b-vdW": 0.39}, "activation energy at a fixed concentration of vacancies, eV": {"r²SCAN": 1.86, "PBEsol": 1.66, "RPBE": 1.58, "optB86b-vdW": 1.57}, "r²SCAN binding energy of a pair 4.6 Å apart, partly with the quicker settings, eV": 0.06, "the path's highest hop that moves the guest": {"in which": "an atom of Si moves 2.62 Å", "its top over the lowest pair, eV": {"r²SCAN": 1.23, "PBEsol": 0.89, "RPBE": 1.02, "optB86b-vdW": 0.92}}, "directions": "That barrier is for travel in all three dimensions.", "agreement": "r²SCAN, PBEsol, RPBE and optB86b-vdW put the migration barrier from 1.95 to 2.38 eV, a spread of 18% of r²SCAN's value."}, "rates": {"about": "Each is log₁₀ of a rate in s⁻¹, as ν exp(−E/kT) with that functional's energy. ν is 6.6 THz, the frequency in a sine-shaped well of the limiting hop's r²SCAN height, length and mass. That leaves out the entropy and the number of equivalent hops, which can add two or more decades, and an error of 0.1 eV is 0.75 decades at 400 °C.", "one pair's passages over the highest saddle": {"100 °C": {"r²SCAN": -19.4, "PBEsol": -15.4, "RPBE": -15.7, "optB86b-vdW": -13.6}, "400 °C": {"r²SCAN": -5.0, "PBEsol": -2.8, "RPBE": -3.0, "optB86b-vdW": -1.8}, "800 °C": {"r²SCAN": 1.6, "PBEsol": 3.0, "RPBE": 2.9, "optB86b-vdW": 3.6}}}, "the lowest form, in r²SCAN": {"form": "The guest is on a site of Co, 0.12 Å from its centre. Empty or shared sites: Si (2.2 Å from the guest), Si (2.2 Å from the guest). An atom of Co (2.6 Å from the guest) lies off the sites, 2.32 Å from an atom of Si.", "guest's nearest atoms' distances, Å": {"Si": [2.36, 2.36, 2.38, 2.38, 2.46, 2.47], "Co": [2.64]}, "guest's Bader charge, e": -2.18, "guest's Bader volume, Å³": 24.8, "guest's moment, μB": 0.0, "relaxation volume, Å³": -2.0, "atoms around the guest (x y z from it, Å)": "Si -1.21 -1.44 1.42; Si -1.21 1.42 -1.44; Si 1.47 1.32 1.32; Si 1.47 -1.33 -1.33; Si 1.51 -1.38 1.37; Si 1.51 1.37 -1.38; Co -2.64 -0.01 -0.01; Co -2.48 0.05 2.57"}, "the highest saddle, in r²SCAN": {"on a hop in which": "an atom of Si moves 2.76 Å", "that atom's nearest atoms' distances, Å": {"Co": [2.1, 2.1, 2.68, 2.73]}, "guest's nearest atoms' distances, Å": {"Co": [2.33, 2.33, 2.35, 2.36], "Si": [2.63, 2.66, 2.66, 2.66, 2.72, 2.72]}, "guest's Bader charge, e": -0.62, "guest's Bader volume, Å³": 18.3, "guest's moment, μB": 0.0, "relaxation volume, Å³": 1.6, "atoms around the guest (x y z from it, Å)": "Co -1.40 1.34 1.30; Co 1.30 1.34 -1.41; Co -1.37 -1.34 -1.37; Co 1.38 -1.32 1.38; Si 0.01 -2.63 0.01; Si 0.01 2.66 0.01; Si -0.07 0.01 2.66; Si 2.66 0.01 -0.07; Si -2.72 -0.02 -0.03; Si -0.03 -0.02 -2.72"}, "path": {"about": "Energies here are r²SCAN's with the quicker settings, over form A, which is the lowest with the final ones. These hops can be repeated without end, and each round advances the guest by 3.26 Å along [1 1 2] on average.", "forms": {"A": {"energy, eV": 0.0, "form": "The guest is on a site of Co, 0.12 Å from its centre. Empty or shared sites: Si (2.2 Å from the guest), Si (2.2 Å from the guest). An atom of Co (2.6 Å from the guest) lies off the sites, 2.32 Å from an atom of Si."}, "B": {"energy, eV": 0.68, "form": "The guest is on a site of Co, 0.58 Å from its centre. Empty or shared sites: Si (1.7 Å from the guest), Si (2.9 Å from the guest). An atom of Co (2.6 Å from the guest) lies off the sites, 2.29 Å from an atom of Si."}, "C": {"energy, eV": 0.66, "form": "The guest lies off the sites, 1.04 Å from the nearest. Empty or shared sites: Co (1.0 Å from the guest), Si (1.3 Å from the guest), Si (3.3 Å from the guest). An atom of Co (3.5 Å from the guest) lies off the sites, 2.33 Å from an atom of Si."}, "D": {"energy, eV": 0.21, "form": "The guest is on a site of Co, 0.17 Å from its centre. Empty or shared sites: Si (2.2 Å from the guest), Si (2.2 Å from the guest). An atom of Co (2.7 Å from the guest) lies off the sites, 2.34 Å from an atom of Si."}, "E": {"energy, eV": 0.18, "form": "The guest is on a site of Co, 0.23 Å from its centre. Empty or shared site: Si (2.1 Å from the guest). An atom of Co (2.5 Å from the guest) stands on a site of Si."}, "F": {"energy, eV": 0.53, "form": "The guest is on a site of Si, 0.05 Å from its centre. Empty site: Si (3.7 Å from the guest)."}, "G": {"energy, eV": 0.46, "form": "The guest is on a site of Si, 0.02 Å from its centre. Empty site: Si (4.6 Å from the guest)."}}, "hops": [{"from": "A", "to": "B", "in which": "an atom of Si moves 2.55 Å", "top, eV": 1.83}, {"from": "B", "to": "C", "in which": "the guest moves 1.61 Å", "top, eV": 0.89}, {"from": "C", "to": "D", "in which": "an atom of Si moves 2.62 Å", "top, eV": 1.21}, {"from": "D", "to": "E", "in which": "an atom of Co moves 2.42 Å", "top, eV": 1.8}, {"from": "E", "to": "F", "in which": "an atom of Co moves 2.23 Å and the guest moves 2.02 Å", "top, eV": 0.91}, {"from": "F", "to": "G", "in which": "an atom of Si moves 2.76 Å", "top, eV": 2.38}, {"from": "G", "to": "F", "in which": "an atom of Si moves 2.76 Å", "top, eV": 2.38}, {"from": "F", "to": "E", "in which": "an atom of Co moves 2.23 Å and the guest moves 2.02 Å", "top, eV": 0.91}, {"from": "E", "to": "D", "in which": "an atom of Co moves 2.42 Å", "top, eV": 1.8}, {"from": "D", "to": "C", "in which": "an atom of Si moves 2.62 Å", "top, eV": 1.21}, {"from": "C", "to": "B", "in which": "the guest moves 1.61 Å", "top, eV": 0.89}, {"from": "B", "to": "A", "in which": "an atom of Si moves 2.55 Å", "top, eV": 1.83}]}, "notes_on_the_results": {"doubts": ["A host atom's hop limits the path, and atoms can take wrong sites well under its top. Cycles with two host atoms on wrong sites weren't tried, so the barrier is an upper bound.", "The search stopped with hops still untried that might give a lower path.", "The host's atoms are arranged otherwise in the lowest pair than round the lone vacancy. The other methods take r²SCAN's choice for each, which may itself make their binding energies differ."]}, "run_times": ["r²SCAN relaxation of the perfect supercell, in our DFT code (192 atoms): 121 s on 16 vCPUs (AMD EPYC).", "r²SCAN single points at the full cutoff, on the fine mesh with a search for lower electronic states, and on the coarse mesh, in our DFT code, 3 runs (191 to 192 atoms): 1,009 to 1,578 s each on 32 vCPUs (AMD EPYC).", "single points in PBEsol, RPBE, optB86b-vdW, in our DFT code, 3 runs (191 to 192 atoms): 461 to 746 s each on 8 vCPUs (AMD EPYC).", "relaxations of a reference crystal or molecule in each functional, in our DFT code, 8 runs (1 to 8 atoms): 8 to 39 s each on 8 vCPUs (AMD EPYC).", "a search for forms and paths with the learned potential PET-OMat-S 1.0, which only proposes structures (191 atoms): 2,732 s on 8 vCPUs (AMD EPYC).", "a stretch of the search for the lowest path, which is many r²SCAN relaxations and elastic bands, in our DFT code, 6 runs (191 atoms): 2,761 to 5,298 s each on 16 vCPUs (AMD EPYC, Intel Xeon).", "a stretch of the search for the lowest path, which is many r²SCAN relaxations and elastic bands, in our DFT code (191 atoms): 1,189 s on one H100.", "r²SCAN single points at the full cutoff, on the fine mesh with a search for lower electronic states, and on the coarse mesh, in our DFT code, 4 runs (191 atoms): 50 to 66 s each on one H100.", "single points in PBEsol, RPBE, optB86b-vdW, in our DFT code (191 atoms): 36 s on one H100.", "a search for single sites' forms with the learned potential PET-OMat-S 1.0, which only proposes structures, 2 runs (191 to 192 atoms): 67 to 312 s each on 4 vCPUs (AMD EPYC).", "r²SCAN relaxations of one site, in our DFT code, 2 runs (191 to 192 atoms): 213 to 1,218 s each on 8 vCPUs (AMD EPYC, Intel Xeon)."]}